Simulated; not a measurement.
{"formula": "Ra2HgF6", "space_group": "Immm", "property": "refractive index and optical absorption", "method": {"name": "r²SCAN by independent particles, moved to HSE06's gap, without excitons, local fields, phonons or spin–orbit coupling", "program": "dft", "known_error": "In our tests on 54 crystals with direct gaps over 1.2 eV, it missed the refractive index measured below the gap by 3% on average, while Abbe numbers were about a quarter too high, and absorption near the edge was often only half the measured."}, "notes": ["If p, d or f levels of Hg form a band edge, spin–orbit coupling mixes them, which can brighten a weak or forbidden transition, though not one that parity forbids, and can shrink the spread between polarisations.", "The onsets rest on HSE06's gap, which is too narrow in such halides, and leave out excitons, which lower a real edge and so take back part of that error. In our tests on five, that gap lay from 1.5 eV under the measured edge of absorption to 0.3 above it.", "The remaining notes are on the crystal's structure and ground state.", "Nearly all the compounds of Ra from which the hull is built are copies of like elements' compounds, so a missing competing phase is likelier than usual.", "The gap of a halide in r²SCAN is typically 25 to 35% too narrow, by our tests.", "With spin–orbit coupling a gap in r²SCAN is usually too narrow, so it needn't be nearer the real one than the gap without."], "caution": "Some of these results are doubtful; see the notes after them.", "values": {"refractive_index_at_long_wavelengths": 1.6, "electronic_permittivity": 2.56, "refractive_index_at_589_nm": 1.62, "refractive_index_at_589_nm_by_polarisation": {"along a": 1.62, "along b": 1.61, "along c": 1.62}, "birefringence_at_long_wavelengths": 0.006, "birefringence_at_589_nm": 0.006, "abbe_number": 54, "onset_of_direct_absorption_at_1_per_μm_eV": 5.4, "onset_above_band_gap_eV": 0.52, "onset_of_direct_absorption_at_10_per_μm_eV": 5.8, "direct_absorption_at_589_nm_per_μm": 0, "efficiency_of_an_ideal_solar_cell_0.5_μm_thick_by_direct_absorption_percent": 0.0}, "structure": {"cell": {"a": 4.369, "b": 6.126, "c": 12.785}, "sites": [["Ra", "4i", 0, 0, 0.3378], ["Hg", "2a", 0, 0, 0], ["F", "4h", 0, 0.2793, 0.5], ["F", "8l", 0, 0.2325, 0.1513]], "relaxed_in": "r²SCAN", "starting_structure": "a guess, made by putting other elements into another crystal's structure, with its cell estimated from like compounds, by learned potentials and a fit to DFT's volumes"}, "ground_state": {"method": "r²SCAN", "program": "dft", "energy_above_hull_meV_per_atom": 51, "magnetic_order": "none"}, "notes_on_the_results": {"notes": ["Every transition is moved up by 1.33 eV, which makes the least direct gap 4.92 eV, as in HSE06. The band gap in HSE06 is 4.88 eV, and without phonons nothing is absorbed between the two.", "The transition across r²SCAN's least direct gap, at Γ, is forbidden or nearly so: its Kane energy 2|p|²/m is under 0.01 eV. The first transition at that point whose mean Kane energy is 1 eV or more lies 0.77 eV higher.", "Direct absorption that is under 1 per μm, but can still matter in a thick piece, begins at the least direct gap of 4.92 eV.", "Some polarisation reaches 1 per μm at 5.36 eV, and at 5.55 eV all of them do, a spread of 0.19 eV. By axis, it is first reached at 5.54 eV along a, 5.36 eV along b and 5.55 eV along c.", "Up to 12 eV, the mean ε₂, smoothed by 0.1 eV, has peaks of 1.3 at 6.2 eV and 1.3 at 7.9 eV.", "Spin–orbit coupling, which is left out, narrows the least direct gap by 0.17 eV, and may move the onsets by as much."]}, "run_times": {"this_property": ["HSE06 single point with band energies (9 atoms, 36 k-points, bands at 3 k-points): 14 s on 16 vCPUs (Intel Xeon).", "r²SCAN single point with independent-particle optics, 2 runs (9 atoms, 120 k-points): 26 s (1 k-point for the optics, 29 empty bands) and 4.6 min (44 empty bands, k·p interpolation between the k-points) on 4 vCPUs (Intel Xeon).", "Together these used 24 vCPU-minutes."]}}